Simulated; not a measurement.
{"property": "formation energy and charge levels of a defect in a 2D semiconductor or insulator", "host": "monolayer PtSe₂ (1T)", "formula": "PtSe2", "defect": "Ta on a site of Pt beside an adatom of H", "symbol": "Ta_Pt–H_ad", "series": ["Atoms on a site of Pt, beside an adatom of H, in monolayer PtSe₂, with what is put in changing", "Monolayers with Ta on the site of a cation beside H as an adatom, with the host changing"], "method": "Plane-wave PAW DFT in our DFT code, on a free-standing monolayer that repeats only in its plane, with no symmetry and no vibrations. r²SCAN+rVV10 made 123 rough relaxations in a cell of 36 sites at one k-point, from different sites, remade bonds, random moves and net spins, and from the lowest neutral shapes among 120 relaxations in a learned potential. The search had no starts from the learned potential PET-MAD. In 3,051 other cases its starts gave a neutral form over 0.1 eV (4% of a typical gap) below the other first starts' in 1.0%, and such a form of another defect in 2.4%. That test covered only neutral states. r²SCAN+rVV10 relaxed the lowest few at each charge in the main cell of 75 sites at Γ, and HSE06, which has no dispersion here, relaxed the lowest few of those, and each charge's shape at the next. r²SCAN+rVV10 also tried HSE06's lowest. rev-vdW-DF2 relaxed only r²SCAN+rVV10's lowest, or failing that HSE06's. Each of these three functionals has its own lattice, which is held. Forces were brought under 0.025 eV/Å. The charges from −2 to +2 were tried. The screened hybrid is a single point on HSE06's structure. It is r²SCAN with a share of exact exchange that follows the sheet's calculated screening, from 6% at short range to 100% at long range. Spin–orbit coupling is only in the values that name it, which are single points with any moment along the normal. Each listed charge's lowest state in the main cell was tested by our DFT code's search for lower electronic states. A charged cell is corrected to a lone defect by our own form of the dielectric-slab correction (after Komsa and others, Phys. Rev. X 4, 031044), with r²SCAN+rVV10's static polarisabilities and the far atoms' potentials.", "lab_check_and_known_error": "This kind missed its lab check for levels, sites and ionisation energies, and passed it for the type of doping. The levels were measured by tunnelling in Mo and W dichalcogenides on substrates, while these sheets are free, and are themselves uncertain by 0.1 to 0.35 eV. With spin–orbit shifts added, HSE06's one-electron levels missed 21 measured depths by 0.30 eV on average (14% of the gap, against a mark of 10%), mostly by being shallower, and ordered 87% of clearly different pairs rightly. Its charge transition levels missed 12 by 0.29 eV (15%), the screened hybrid's by 0.27 (14%), and both ordered only 55% rightly. HSE06 had the measured type of doping in 24 of 26 cases, and the site, shape or spin in 10 of 14, some of them measured on thicker crystals, and two hosts' ionisation energies missed by 3% on average. Before doubtful measurements were set aside those were 25 of 29, 10 of 15 and, for three hosts, 6%. No formation energy was checked against a measurement. In r²SCAN+rVV10, and mostly in Mo and W dichalcogenides, a cell about twice as large moved formation energies and levels by 0.02 eV on average (under 1% of the mean energy or gap), though a shallow carrier's can move by 0.2. In that functional VASP repeated 49 formation energies to 0.02 eV on average (0.7% of their mean size), and 99 levels to under 0.01 eV (0.3% of the gap). In 59 cases from across this kind, a search with three times the starts found an HSE06 state that was over 0.1 eV lower (4% of a typical gap) at 10 of 195 charges, by up to 0.85 eV, though at none in a Mo or W dichalcogenide.", "definitions": "A defect counts as named while its guests stay near their sites and no other atom leaves its own by most of a bond. Other defects of the same atoms, such as swaps, weren't searched in full. Charge transition levels are thermodynamic, between the lowest shapes and spins found at each charge, and include the weakly screened energy of charging a sheet in vacuum. Of the band gaps, only the screened hybrid's and G₀W₀'s have that energy too, so a level just beyond another method's edge (a negative depth) can be inside a free sheet's gap. The screened hybrid's depths can be a few tenths of an eV too large, as its gap is mostly wider than G₀W₀'s and lacks spin–orbit coupling. A substrate or a dielectric would narrow the gap, and make donors and acceptors shallower. A carrier spreads over the cell if its mean weight on the outer half of the atoms is over 60% of that on all. A charge that is only such a carrier isn't counted, and a method that doesn't hold a charge has no value for its levels. A defect that is positive at mid-gap acts as a donor, and one that is negative as an acceptor, while a neutral one may still be a deep trap. There two charges are given where a level lies within 0.1 eV, and a neutral defect's spread carrier counts as given up. The screening length is 2π times the in-plane polarisability. One-electron levels are Kohn–Sham eigenvalues above that method's valence band, aligned by the far atoms with no charge correction. They're among the ten bands on either side of the last filled one, less those that spread over the cell. Without spin or spin–orbit coupling each holds two electrons. HSE06's solid reservoirs have r²SCAN+rVV10's cells, which are scaled to its own minimum unless they hold layers, chains or molecules. In a limit that is rich in one of the host's elements, the monolayer sets the other's, and no further compound is considered. A method in which the monolayer is unstable against its elements has no such limits. Heights count from the bent sheet, and nearest atoms are in Å from the defect's middle, with z along the normal. Moments are Hirshfeld's. A small v is a vacancy.", "notes": ["HSE06 suits metals poorly, so its formation energies that rest on metallic Pt are less sure, though the levels don't rest on that. In HSE06, r²SCAN+rVV10 and rev-vdW-DF2 that metal has a cohesion of about 4.9, 6.1 and 5.9 eV an atom.", "In HSE06 and r²SCAN+rVV10 neutral Ta_Pt–H_ad is metastable, since the same atoms are lower as another defect, which is described at the end. No barrier between them was calculated, and no other neutral value is of that form.", "Ta_Pt–H_ad(+2) fits the model of its charge poorly, so its correction is less sure.", "In HSE06 the level to the charge -2 lies well inside the conduction band, and isn't listed.", "In HSE06 and the screened hybrid the charge +1 is stable over less than 0.15 eV, which is within the method's error.", "In HSE06 the charge -1 is stable over less than 0.15 eV, which is within the method's error."], "host_values": {"lattice_constants_Å": {"HSE06": [3.692], "r²SCAN+rVV10": [3.684], "rev-vdW-DF2": [3.719]}, "bonds_in_HSE06_Å": {"Pt–Se": [2.5]}, "band_gap_eV": {"HSE06": 1.98, "screened hybrid": 2.47, "r²SCAN+rVV10": 1.57, "rev-vdW-DF2": 1.3, "r²SCAN+rVV10 with spin–orbit coupling": 1.4, "G₀W₀ from r²SCAN, on HSE06's structure": 2.35}, "valence_band_from_the_vacuum_eV": {"HSE06": -6.13, "screened hybrid": -6.44, "r²SCAN+rVV10": -5.95, "rev-vdW-DF2": -5.86, "r²SCAN+rVV10 with spin–orbit coupling": -5.75}, "static_screening_length_in_r²SCAN+rVV10_Å": 45.9, "formation_energy_eV_per_formula_unit": {"HSE06": -1.55, "r²SCAN+rVV10": -1.06, "rev-vdW-DF2": -0.88}}, "formation_energy_when_neutral_eV": {"caution": "Some of these results are doubtful; see the notes after them.", "from bcc Ta, H₂ gas and fcc Pt": {"HSE06": -0.22, "r²SCAN+rVV10": -0.41, "rev-vdW-DF2": -0.3}, "on the two limits": "They are lower bounds, since a guest's own compounds with the host's elements may form first, which can raise them by several eV.", "Pt-rich, with Ta from bcc Ta and H from H₂ gas": {"HSE06": -0.22, "r²SCAN+rVV10": -0.41, "rev-vdW-DF2": -0.3}, "Se-rich, with Ta from bcc Ta and H from H₂ gas": {"HSE06": -1.77, "r²SCAN+rVV10": -1.47, "rev-vdW-DF2": -1.17}, "notes_on_the_results": {"caution": ["At the charge 0 the same atoms were 0.2 eV lower as another defect, in HSE06, which isn't counted."]}}, "energy_to_part_it_into_its_two_neutral_defects_eV": {"HSE06": 0.81, "r²SCAN+rVV10": 0.77, "rev-vdW-DF2": 0.79}, "charge_with_the_Fermi_level_at_mid_gap": {"HSE06": "0", "screened hybrid": "0", "r²SCAN+rVV10": "0", "rev-vdW-DF2": "0"}, "charges_stable_within_the_gap": {"HSE06": [2, 1, 0, -1], "screened hybrid": [2, 1, 0, -1]}, "charge_transition_levels": [{"transition": "(+2/+1)", "from_the_vacuum_eV": {"HSE06": -5.82, "screened hybrid": -5.83, "r²SCAN+rVV10": -5.87, "rev-vdW-DF2": -5.93, "r²SCAN+rVV10 with spin–orbit coupling": -5.86}, "above_the_valence_band_eV": {"HSE06": 0.31, "screened hybrid": 0.61, "r²SCAN+rVV10": 0.08, "rev-vdW-DF2": -0.07, "r²SCAN+rVV10 with spin–orbit coupling": -0.11}, "below_the_conduction_band_eV": {"HSE06": 1.67, "screened hybrid": 1.86, "r²SCAN+rVV10": 1.49, "rev-vdW-DF2": 1.38, "r²SCAN+rVV10 with spin–orbit coupling": 1.5}}, {"transition": "(+1/0)", "caution": "Some of these results are doubtful; see the notes after them.", "from_the_vacuum_eV": {"HSE06": -5.69, "screened hybrid": -5.7, "r²SCAN+rVV10": -5.65, "rev-vdW-DF2": -5.69, "r²SCAN+rVV10 with spin–orbit coupling": -5.66}, "above_the_valence_band_eV": {"HSE06": 0.44, "screened hybrid": 0.75, "r²SCAN+rVV10": 0.3, "rev-vdW-DF2": 0.17, "r²SCAN+rVV10 with spin–orbit coupling": 0.09}, "below_the_conduction_band_eV": {"HSE06": 1.54, "screened hybrid": 1.73, "r²SCAN+rVV10": 1.27, "rev-vdW-DF2": 1.13, "r²SCAN+rVV10 with spin–orbit coupling": 1.3}, "notes_on_the_results": {"caution": ["At the charge 0 the same atoms were 0.2 eV lower as another defect, in HSE06, which isn't counted."]}}, {"transition": "(0/-1)", "caution": "Some of these results are doubtful; see the notes after them.", "from_the_vacuum_eV": {"HSE06": -4.17, "screened hybrid": -4.22, "r²SCAN+rVV10": -4.22, "rev-vdW-DF2": -4.32, "r²SCAN+rVV10 with spin–orbit coupling": -4.21}, "above_the_valence_band_eV": {"HSE06": 1.96, "screened hybrid": 2.22, "r²SCAN+rVV10": 1.73, "rev-vdW-DF2": 1.54, "r²SCAN+rVV10 with spin–orbit coupling": 1.55}, "below_the_conduction_band_eV": {"HSE06": 0.02, "screened hybrid": 0.25, "r²SCAN+rVV10": -0.15, "rev-vdW-DF2": -0.24, "r²SCAN+rVV10 with spin–orbit coupling": -0.15}, "notes_on_the_results": {"caution": ["The defect overlaps its images, so this value depends on the cell's size. In r²SCAN+rVV10 it moves by +0.16 eV from Γ to the zone's boundary. At the charge 0 the same atoms were 0.2 eV lower as another defect, in HSE06, which isn't counted."]}}], "agreement_of_the_methods": "HSE06, r²SCAN+rVV10 and rev-vdW-DF2 agree on the sign of the formation energy from the elements, and span 0.19 eV, or 46% of the largest. HSE06, screened hybrid, r²SCAN+rVV10 and rev-vdW-DF2 agree on its charge at mid-gap. From the vacuum, the 4 functionals' (+2/+1) levels span 0.11 eV, or 6% of HSE06's gap. From the vacuum, the 4 functionals' (+1/0) levels span 0.05 eV, or 3% of HSE06's gap. From the vacuum, the 4 functionals' (0/-1) levels span 0.15 eV, or 8% of HSE06's gap.", "states": [{"charge": 2, "method": "HSE06", "net_spin_μB": 0, "structure": "One Ta lies 0.27 Å along the normal and 0.58 Å sideways from a site of Pt, with 6 Se at 2.41, 2.52 (×2), 2.59 (×2) and 3.42 Å and 2 Pt at 3.20 Å. One H lies 1.31 Å beyond the sheet's outer plane of atoms, leaning from its nearest atom, with 1 Se at 1.48 Å. The sheet bends by 0.2 Å across the cell. The Ta and the H are 4.86 Å apart.", "Bader_charges_e": ["Ta +1.90", "H -0.03"], "one_electron_levels_in_the_gap_eV": {"HSE06": ["1.49: empty, 55% on Se, 28% on Pt, 16% on Ta", "1.61: empty, 41% on Se, 35% on Ta, 24% on Pt", "1.79: empty, 60% on Se, 34% on Pt, 6% on Ta"], "r²SCAN+rVV10 with spin–orbit coupling": ["0.90 (×2): empty", "1.00 (×2): empty", "1.15 (×2): empty"]}, "charge_correction_eV": 2.96, "nearest_atoms": ["Ta 1.67 0.96 -0.26", "H -1.67 -0.96 2.70", "Se -0.84 -0.47 1.58", "Se -0.64 1.66 -1.22", "Se 1.10 -1.37 -1.24", "Se 3.29 1.91 -1.77", "Se 3.07 -0.31 1.41", "Se 1.25 2.83 1.39", "Se -2.54 -3.62 1.38", "Se -4.42 -0.37 1.38", "Pt -0.73 -2.51 0.13", "Pt -2.55 0.65 0.14", "Pt 4.84 0.71 -0.09", "Pt 3.02 3.86 -0.10", "Pt 2.99 -2.47 0.04", "Pt -0.66 3.85 0.04"], "next_states_found": [{"higher_by_eV": {"HSE06": 0.04}, "net_spin_μB": 0, "structure": "One Ta lies 0.11 Å along the normal and 0.54 Å sideways from a site of Pt, with 6 Se at 2.43, 2.50, 2.56, 2.61, 2.70 and 2.96 Å and 3 Pt at 3.16, 3.27 and 3.56 Å. One H lies 1.39 Å beyond the sheet's outer plane of atoms, leaning from its nearest atom, with 1 Se at 1.48 Å. The Ta and the H are 4.14 Å apart."}, {"higher_by_eV": {"HSE06": 0.17}, "net_spin_μB": 0, "structure": "One Ta lies 0.31 Å along the normal and 0.56 Å sideways from a site of Pt, with 5 Se at 2.41, 2.53, 2.55, 2.57 and 2.59 Å and 3 Pt at 3.20, 3.23 and 3.67 Å. From it, that site's other neighbours are 1 Se at 3.77 Å. One H lies 1.67 Å along the normal and 1.10 Å sideways from a site of Pt, with 1 Se at 1.48 Å. The sheet bends by 0.2 Å across the cell. The Ta and the H are 2.64 Å apart."}]}, {"charge": 1, "method": "HSE06", "net_spin_μB": 1, "structure": "One Ta lies 0.22 Å along the normal and 0.62 Å sideways from a site of Pt, with 6 Se at 2.42, 2.52 (×2), 2.65 (×2) and 3.38 Å and 2 Pt at 3.17 Å. One H lies 1.31 Å beyond the sheet's outer plane of atoms, leaning from its nearest atom, with 1 Se at 1.48 Å. The sheet bends by 0.2 Å across the cell. The Ta and the H are 4.80 Å apart.", "largest_moments_μB": ["Ta 0.63", "Pt 0.06", "Pt 0.06", "Se 0.05", "Se 0.05"], "Bader_charges_e": ["Ta +1.74", "H -0.05"], "one_electron_levels_in_the_gap_eV": {"HSE06": ["0.97: up, filled, 45% on Ta, 37% on Se, 18% on Pt", "1.64: up, empty, 56% on Se, 29% on Pt, 14% on Ta", "1.69: down, empty, 57% on Se, 31% on Pt, 11% on Ta"], "r²SCAN+rVV10 with spin–orbit coupling": ["0.84: filled", "1.05: empty", "1.09: empty", "1.12: empty", "1.17: empty", "1.26: empty"]}, "charge_correction_eV": 0.77, "nearest_atoms": ["Ta 1.65 0.95 -0.22", "H -1.65 -0.95 2.70", "Se -0.85 -0.49 1.54", "Se 1.08 -1.44 -1.20", "Se -0.71 1.65 -1.20", "Se 3.26 1.88 -1.76", "Se 1.16 2.85 1.36", "Se 3.05 -0.42 1.36", "Pt -0.76 -2.56 0.14", "Pt -2.60 0.62 0.14", "Se -2.59 -3.66 1.39", "Se -4.47 -0.42 1.39", "Pt 2.98 3.83 -0.10", "Pt 4.80 0.66 -0.10", "Pt -0.74 3.84 0.03", "Pt 2.96 -2.56 0.03"], "next_states_found": [{"higher_by_eV": {"HSE06": 0.15}, "net_spin_μB": 1, "structure": "One Ta lies 0.26 Å along the normal and 0.64 Å sideways from a site of Pt, with 5 Se at 2.40, 2.53 (×2) and 2.62 (×2) Å and 2 Pt at 3.15 Å. From it, that site's other neighbours are 1 Se at 3.78 Å. One H lies 1.48 Å along the normal and 1.09 Å sideways from a site of Pt, with 1 Se at 1.49 Å. The sheet bends by 0.2 Å across the cell. The Ta and the H are 2.52 Å apart."}, {"higher_by_eV": {"HSE06": 0.56}, "net_spin_μB": 1, "structure": "One Ta lies 0.29 Å along the normal and 0.61 Å sideways from a site of Pt, with 1 H at 1.76 Å, 6 Se at 2.47, 2.52 (×2), 2.76 and 2.79 (×2) Å and 2 Pt at 3.16 Å. One H lies 0.51 Å beyond the sheet's outer plane of atoms, leaning from its nearest atom, with 1 Ta at 1.76 Å. The Ta and the H are 1.76 Å apart."}]}, {"charge": 0, "method": "HSE06", "net_spin_μB": 0, "structure": "One Ta lies 0.31 Å along the normal and 0.48 Å sideways from a site of Pt, with 1 H at 1.77 Å, 6 Se at 2.50, 2.53 (×2), 2.74 and 2.78 (×2) Å and 2 Pt at 3.25 Å. One H lies 1.83 Å along the normal and 1.39 Å sideways from a site of Pt, with 1 Ta at 1.77 Å. The Ta and the H are 1.77 Å apart.", "Bader_charges_e": ["Ta +1.92", "H -0.33"], "one_electron_levels_in_the_gap_eV": {"HSE06": ["0.04: filled, 82% on Se, 12% on Pt"], "r²SCAN+rVV10 with spin–orbit coupling": ["1.29 (×2): empty", "1.36 (×2): empty"]}, "nearest_atoms": ["Ta 0.39 -0.23 0.38", "H -0.39 0.23 1.90", "Se -1.21 -1.83 1.53", "Se 0.98 1.96 1.52", "Se 2.55 0.62 -1.17", "Se 0.74 -2.51 -1.17", "Se 2.58 -1.49 1.44", "Se -1.10 0.64 -1.43", "Se -2.84 1.64 1.38", "Pt -2.83 -0.50 0.06", "Pt -0.98 2.70 0.06", "Pt 2.59 -3.62 0.10", "Pt 4.43 -0.43 0.10", "Pt 2.71 2.81 0.01", "Pt -1.08 -3.75 0.02"], "next_states_found": [{"higher_by_eV": {"HSE06": 0.22}, "net_spin_μB": 0, "structure": "One Ta lies 0.49 Å along the normal from a site of Pt, with 1 H at 1.73 Å and 6 Se at 2.58 (×3) and 2.70 (×3) Å. One H lies 2.22 Å along the normal from a site of Pt, with 1 Ta at 1.73 Å. The Ta and the H are 1.74 Å apart."}, {"higher_by_eV": {"HSE06": 0.71}, "net_spin_μB": 2, "structure": "One Ta lies 0.26 Å along the normal and 0.66 Å sideways from a site of Pt, with 5 Se at 2.40, 2.53 (×2) and 2.64 (×2) Å and 2 Pt at 3.14 Å. From it, that site's other neighbours are 1 Se at 3.51 Å. One H lies 1.22 Å beyond the sheet's outer plane of atoms, leaning from its nearest atom, with 1 Se at 1.48 Å. The sheet bends by 0.2 Å across the cell. The Ta and the H are 4.96 Å apart."}]}, {"charge": -1, "method": "HSE06", "net_spin_μB": 1, "structure": "One Ta lies 0.26 Å along the normal and 0.54 Å sideways from a site of Pt, with 1 H at 1.77 Å, 6 Se at 2.47, 2.53 (×2) and 2.78 (×3) Å and 2 Pt at 3.16 and 3.21 Å. One H lies 0.49 Å beyond the sheet's outer plane of atoms, leaning from its nearest atom, with 1 Ta at 1.77 Å. The Ta and the H are 1.78 Å apart.", "largest_moments_μB": ["Pt 0.34", "Se 0.27", "Se 0.15"], "Bader_charges_e": ["Ta +1.91", "H -0.33"], "one_electron_levels_in_the_gap_eV": {"HSE06": ["0.08: up, filled, 79% on Se, 13% on Pt, 5% on H", "1.09: up, filled, 66% on Se, 33% on Pt", "0.08: down, filled, 80% on Se, 13% on Pt"], "r²SCAN+rVV10 with spin–orbit coupling": ["0.00: filled", "1.02: filled"]}, "charge_correction_eV": 0.74, "nearest_atoms": ["Ta -0.39 -0.23 0.30", "H 0.39 0.23 1.83", "Se 1.14 -1.84 1.52", "Se -1.02 1.92 1.48", "Se -0.76 -2.55 -1.19", "Se -2.60 0.59 -1.19", "Se -2.60 -1.51 1.40", "Se 0.92 0.72 -1.56", "Se 2.76 1.62 1.35", "Pt 2.75 -0.53 0.08", "Pt 0.92 2.69 0.03", "Pt -2.62 -3.64 0.07", "Pt -4.47 -0.46 0.08", "Pt 1.04 -3.78 0.02", "Pt -2.75 2.79 -0.01"], "next_states_found": [{"higher_by_eV": {"HSE06": 0.26}, "net_spin_μB": 1, "structure": "One Ta lies 0.55 Å along the normal from a site of Pt, with 1 H at 1.75 Å and 6 Se at 2.55 (×2), 2.57, 2.72 (×2) and 2.75 Å. One H lies 2.30 Å along the normal from a site of Pt, with 1 Ta at 1.75 Å. The Ta and the H are 1.75 Å apart."}]}], "lowest_neutral_shapes_of_the_search": [{"method": "r²SCAN+rVV10, roughly, in the small cell", "above_the_lowest_eV": 0.0, "net_spin_μB": 0, "structure": "One Ta lies 0.28 Å along the normal and 0.49 Å sideways from a site of Pt, with 1 H at 1.77 Å, 6 Se at 2.50, 2.54 (×2), 2.75 and 2.77 (×2) Å and 2 Pt at 3.23 Å. One H lies 0.52 Å beyond the sheet's outer plane of atoms, leaning from its nearest atom, with 1 Ta at 1.77 Å. The Ta and the H are 1.77 Å apart."}, {"method": "r²SCAN+rVV10, roughly, in the small cell", "above_the_lowest_eV": 0.25, "net_spin_μB": 0, "structure": "One Ta lies 0.49 Å along the normal from a site of Pt, with 1 H at 1.74 Å and 6 Se at 2.57 (×3) and 2.71 (×3) Å. One H lies 2.23 Å along the normal from a site of Pt, with 1 Ta at 1.74 Å. The Ta and the H are 1.74 Å apart."}, {"method": "r²SCAN+rVV10, roughly, in the small cell", "above_the_lowest_eV": 0.36, "net_spin_μB": 0, "structure": "One Ta lies 0.07 Å along the normal and 0.52 Å sideways from a site of Pt, with 6 Se at 2.50, 2.58 (×2), 2.60 and 2.77 (×2) Å and 3 Pt at 3.08, 3.41 and 3.45 Å. One H lies 1.34 Å beyond the sheet's outer plane of atoms, leaning from its nearest atom, with 1 Se at 1.51 Å. Of the host's atoms, these have drawn apart: Pt–Se from 2.51 to 3.14 Å. The Ta and the H are 3.24 Å apart."}, {"method": "r²SCAN+rVV10, roughly, in the small cell", "above_the_lowest_eV": 0.63, "net_spin_μB": 0, "structure": "One Ta lies 0.32 Å along the normal and 0.67 Å sideways from a site of Pt, with 5 Se at 2.37, 2.54, 2.56, 2.59 and 2.66 Å and 3 Pt at 3.05, 3.19 and 3.63 Å. From it, that site's other neighbours are 1 Se at 3.48 Å. One H lies 1.27 Å beyond the sheet's outer plane of atoms, leaning from its nearest atom, with 1 Se at 1.49 Å. The Ta and the H are 4.93 Å apart."}], "the_same_neutral_atoms_as_another_defect": {"lower_by_eV": {"HSE06": 0.25, "r²SCAN+rVV10": 0.31}, "method": "HSE06", "net_spin_μB": 0, "structure": "One Ta lies 0.09 Å along the normal and 0.45 Å sideways from a site of Pt, with 6 Se at 2.44, 2.51, 2.58, 2.63, 2.72 and 2.79 Å and 3 Pt at 3.20, 3.22 and 3.51 Å. One H lies 1.10 Å from the sheet's middle plane, bridging two atoms, with 1 Se at 1.66 Å and 1 Pt at 1.78 Å. Of the host's atoms, these have drawn apart: Pt–Se from 2.50 to 3.37 Å. The sheet bends by 0.2 Å across the cell. The Ta and the H are 4.63 Å apart."}, "run_times": ["r²SCAN+rVV10 single point in our DFT code (36 atoms): 16 s on 4 vCPUs (AMD EPYC).", "r²SCAN+rVV10 rough relaxations of the search, up to eight in turn, in our DFT code, 20 runs (37 atoms): 140 to 2,379 s each on 4 vCPUs (AMD EPYC 9755).", "relaxations with a learned potential, and not DFT (37 atoms): 3 s on one shared H100.", "r²SCAN+rVV10 single point in our DFT code, 7 runs (75 to 76 atoms): 33 to 174 s each on 16 vCPUs (AMD EPYC, AMD EPYC 9755).", "r²SCAN+rVV10 relaxation in our DFT code, 21 runs (76 atoms): 134 to 945 s each on 16 vCPUs (AMD EPYC 9755, AMD EPYC 9845, Intel Xeon 6975P-C, Intel Xeon Platinum 8488C).", "HSE06 single point in our DFT code (75 atoms): 195 s on 16 vCPUs (AMD EPYC).", "HSE06 relaxation in our DFT code, 17 runs (76 atoms): 13 to 43 s each on one H100.", "r²SCAN+rVV10 search for a lower electronic state in our DFT code, 8 runs (76 atoms): 331 to 450 s each on 16 vCPUs (AMD EPYC 9755).", "HSE06 search for a lower electronic state in our DFT code, 7 runs (76 atoms): 41 to 62 s each on one H100.", "screened hybrid single point in our DFT code (75 atoms): 23 s on one H200.", "screened hybrid single point with a search for a lower electronic state in our DFT code, 5 runs (76 atoms): 40 to 97 s each on one H100.", "rev-vdW-DF2 single point in our DFT code (75 atoms): 33 s on 16 vCPUs (AMD EPYC).", "rev-vdW-DF2 relaxation with a search for a lower electronic state in our DFT code, 5 runs (76 atoms): 140 to 424 s each on 16 vCPUs (AMD EPYC 9755).", "r²SCAN+rVV10 spin–orbit single point in our DFT code (75 atoms): 12 s on one H100.", "r²SCAN+rVV10 spin–orbit single point with a search for a lower electronic state in our DFT code, 5 runs (76 atoms): 21 to 37 s each on one H100."]}